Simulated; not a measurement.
{"formula": "La2ScAl", "space_group": "P4mm", "property": "plasma frequency and Fermi velocity", "method": {"name": "r²SCAN", "program": "The DFT code and BoltzTraP2 26.3.1", "known_error": "In our tests on 28 metals, its plasma frequencies missed the measured ones by 13% in the median and were mostly too high, most of all in the magnets Fe and FeSn, at 1.7 and 2.6 times the measured."}, "notes": ["BoltzTraP2 interpolated the bands from 588 irreducible k-points. The sums over the Fermi surface are at 300 K, without spin–orbit coupling. The plasma frequency is Drude's, unscreened. All electrons are taken to have one mean free path λ, which isn't calculated. Correlations that make electrons heavier are left out.", "These are the figures of the magnetic order that is given, and can change much with that order.", "The remaining notes are on the crystal's structure and ground state.", "r²SCAN can give a metal moments that are too large, or that the real one lacks, and can choose the wrong order."], "structure": {"cell": {"a": 3.625, "c": 8.752}, "sites": [["La", "1a", 0, 0, 0], ["La", "1b", 0.5, 0.5, 0.3178], ["Sc", "1a", 0, 0, 0.5895], ["Al", "1b", 0.5, 0.5, 0.7589]], "relaxed_in": "r²SCAN", "starting_structure": "a calculated one from the Alexandria database"}, "values": {"plasma_frequency_eV": 3.02, "rms_fermi_velocity_1e5_m_per_s": 3.46, "resistivity_times_mean_free_path_1e-16_ohm_m2": 21.8, "lowest_plasma_frequency_eV": 1.28, "highest_plasma_frequency_eV": 3.59, "resistivity_times_mean_free_path_along_best_axis_1e-16_ohm_m2": 15.9, "resistivity_times_mean_free_path_along_worst_axis_1e-16_ohm_m2": 84.9}, "ground_state": {"method": "r²SCAN", "program": "dft", "energy_above_hull_meV_per_atom": 89, "magnetic_order": "antiferromagnetic"}, "notes_on_the_results": {"notes": ["The plasma frequency is 3.59 eV in the ab plane and 1.28 along c, with a root mean square of 3.02. On their own k-mesh, these sums have 0.84 states per eV and atom at the Fermi level.", "The resistivity times λ is 15.9 × 10⁻¹⁶ Ω m² in the ab plane and 84.9 along c, with a harmonic mean of 21.8."]}, "run_times": {"this_property": ["r²SCAN single point with band energies, 7 runs (8 atoms, 972 k-points, spin-polarised): from 53 s (bands at 45 k-points) to 2.0 min (bands at 588 k-points) on 16 vCPUs, summing to 10 min.", "BoltzTraP2, band interpolation and Boltzmann transport, 4 runs (8 atoms, 14 bands): from 7 s (45 irreducible k-points) to 14 s (588 irreducible k-points) on 4 vCPUs (AMD EPYC), summing to 40 s.", "Together these used 2.8 vCPU-hours."]}}